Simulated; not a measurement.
{"formula": "MgRh4", "space_group": "I4/m", "property": "surface energy and work function", "of": {"face": "(1 0 1)", "terminations": ["Mg, with Rh at 0.63 Å beneath it as cut", "Rh, with Rh at 0.67 Å, Rh at 1.32 Å and Rh at 1.99 Å beneath it as cut"]}, "method": {"name": "r²SCAN on a slab", "program": "dft", "known_error": "In our r²SCAN tests, work functions were 0.2 eV too low on average and up to 0.7 (37 faces of 16 crystals), and five elements' mean surface energies within 21% of measurement; compounds' are untested."}, "notes": ["The surface stress is rough: in our test on one face of a metal, it went from 0.8 to 1.9 N/m with the mesh and the thickness.", "The cut breaks 32.1 Rh–Rh (2.64 to 2.73 Å) and 27.5 Mg–Rh (2.70 to 2.74 Å) bonds per nm², for the two new faces together.", "The slab's two sides differ, so its energy and stress are their means, and any pair of numbers is in the order of the terminations.", "The slab is bare and stoichiometric. A learned potential (PET-OMat) chose its cut and starting positions, from which r²SCAN relaxed it, with its middle held. A reconstruction may have been missed, and no other thickness was tried."], "structure": {"cell": {"a": 6.07, "c": 3.832}, "sites": [["Mg", "2a", 0, 0, 0], ["Rh", "8h", 0.1933, 0.4003, 0]], "relaxed_in": "r²SCAN", "starting_structure": "a calculated one from the Alexandria database", "slab": {"atoms": 25, "thickness_A": 16.2, "surface_cell": {"a": 4.7, "b": 4.7, "gamma": 80.4}}}, "values": {"mean_surface_energy_J_per_m2": 2.2, "work_function_eV": [3.65, 4.71], "mean_tensile_surface_stress_averaged_over_directions_N_per_m": 2.0, "outer_atoms_move_out_from_slab_middle_A": [{"Mg": 0.02}, {"Rh": -0.28}]}, "ground_state": {"method": "r²SCAN", "program": "dft", "energy_above_hull_meV_per_atom": 50, "magnetic_order": "none"}, "notes_on_the_results": {"notes": ["Another cut of this face gives 2.2 J/m²."]}, "run_times": {"this_property": ["The learned potential PET-OMat, first guess at the structure, which DFT may not use (5 atoms): 7 s on 4 vCPUs (Intel Xeon).", "The learned potential PET-OMat, screening and relaxations of candidate slabs, 3 runs (at most 112 atoms): from 20 s (1 face) to 78 s (15 faces) on 16 vCPUs (Intel Xeon), summing to 2.0 min.", "r²SCAN relaxation in a fixed cell, 5 runs (cell with vacuum): from 33 s (30 atoms, 48 k-points, 5 steps) to 2.0 min (50 atoms, 32 k-points, 6 steps) on 16 vCPUs, summing to 5.1 min.", "r²SCAN single point, 8 runs: from 35 s (5 atoms, 3,600 k-points) to 2.4 min (50 atoms, 72 k-points, cell with vacuum) on 16 vCPUs (Intel Xeon), summing to 10 min.", "r²SCAN single point, 2 runs (5 atoms, 2,880 k-points): 49 to 50 s each on 4 vCPUs (Intel Xeon).", "Together these used 4.7 vCPU-hours.", "These runs were for 5 cuts of its faces together."]}}